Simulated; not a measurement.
{"material": "amorphous SiO₂/largely crystalline HfO₂ with an oxide layer of 50% Ba and 50% Ga", "family": "dipole layers between amorphous silica and largely crystalline hafnia", "design": {"dopant": "Ga", "codopant": "Ba", "share": 50}, "added_cations_1e14_per_cm2": {"Ba": 3.63, "Ga": 3.63}, "method": "Learned potentials made this structure. NEP89 quenched the two films, and PET-MAD relaxed them, and then, with every mass set to 25 u, melted the middle of the stack at 5000 K, held it at 3200 K for 4.5 ps, cooled it to 1400 K in 9 ps and then to 100 K, and relaxed it. r²SCAN at 500 eV (PAW, Γ point, dipole correction) then relaxed it for up to 12 steps, towards 0.12 eV/Å. Atoms tagged 0 stayed where the potentials put them, and those tagged 2 moved as one body. The undoped stacks' and crystalline oxides' values were calculated beforehand in the DFT code, with the same PAW files. A threshold shift is the vacuum step of a blank, which is the same stack with a layer of HfO₂, less this stack's.", "check_against_measurements": "This method missed its check: for six elements, differences between mean shifts were 0.32 V off, where 0.25 was allowed and predicting no change gives 0.44. That supports a large change's direction, and not its size. The other quantities are unchecked. No measured shift was compared for Ba. No measured shift was compared for Ga.", "limits": "There is no silicon channel, gate metal or fixed charge, and the layer was put at the interface by hand. The potentials have no explicit long-range electrostatics. PET-MAD's energies favour large dipoles more than r²SCAN's do, so it probably exaggerates differences between layers. The slab's free faces can set its gap. The melt's height is fixed by an assumed volume for each oxide, which the added thickness mostly repeats.", "note": "This is one small glass. Its step scatters from glass to glass by 0.6 to 1.2 V, depending on the layer, so only the mean of many is a prediction. A state's shares are as the DFT code divides it among the atoms, and another division would give other shares.", "zero_of_the_shifts": "The blank only adds HfO₂ to HfO₂, which should shift nothing, yet its vacuum step lies 0.26 ± 0.05 V from that of the stack with no layer, for an unknown cause. So the zero of these shifts is unsure by about that much, and those from the blank were mostly more negative than the measured ones.", "threshold_shift_of_all_cells_V": {"mean": -0.695, "standard_error": 0.082, "cells": 128, "mean_from_the_stack_with_no_layer": -0.43}, "r2SCAN": {"vacuum_step_hafnia_less_silica_eV": -1.698, "slab_gap_eV": 4.16, "highest_filled_state_shares": {"Si": 0.0, "O": 0.92, "Hf": 0.05, "Ba": 0.03, "Ga": 0.0}, "lowest_empty_state_shares": {"Si": 0.0, "O": 0.42, "Hf": 0.56, "Ba": 0.01, "Ga": 0.01}, "threshold_shift_V": -0.081, "largest_force_left_eV_per_angstrom": 0.083, "dopants": {"Ba": {"effective_coordination_number": 5.77, "oxygen_bond_angstrom": 2.709, "share_of_its_oxygens_on_Si": 0.55, "share_of_its_oxygens_on_Hf": 0.45}, "Ga": {"effective_coordination_number": 3.96, "oxygen_bond_angstrom": 1.847, "share_of_its_oxygens_on_Si": 0.29, "share_of_its_oxygens_on_Hf": 0.64}}, "Si_O_Si_bridges": 44, "oxygens_on_one_Si": 8, "O_O_bonds": 0}, "structure_from_the_learned_potentials": {"cell_angstrom": [10.5, 10.5, 29.0], "elements": "Si O O Si O O O O O O O O O O Si O O O O Si O Si O Si O O O Si O O Si O Si Si O O O O O Si O O Si Si Si Si Si O O O O O O Si Si O O O Si Si Si Si O O O O O O Si Si O O O O O Hf O O Hf Hf O O O Hf Hf O Hf O Hf O O Hf O O O O O O O O O O Hf Hf O Hf O Hf Hf Hf O O Hf O O O O O O O O Hf O O O O O O Hf O O Hf O Hf Hf O Hf O Hf Hf Hf O O O O Ba O Ba O Ba O O Ga O Ga Ga O Ba Ga O O O", "tags": "011000001100101101111111010100100110011011101011111001101100001100000110122221121212221222111222221221211121111121112211121121211222111122212122111111111111111111", "positions_angstrom": [[5.218, 5.362, 7.884], [2.009, 8.721, 12.321], [8.347, 3.825, 9.197], [4.324, 3.213, 5.995], [1.137, 1.319, 5.811], [6.629, 0.207, 6.013], [0.399, 10.289, 7.965], [4.559, 6.758, 7.325], [1.128, 3.931, 12.528], [2.556, 5.518, 13.959], [2.836, 3.386, 5.353], [2.194, 7.564, 6.541], [0.894, 8.361, 9.913], [7.838, 1.337, 8.131], [1.035, 2.978, 9.139], [0.451, 4.458, 9.434], [4.456, 1.588, 6.124], [9.075, 9.425, 9.749], [5.384, 6.956, 11.705], [8.169, 1.764, 11.91], [5.232, 5.41, 9.534], [4.325, 9.903, 9.28], [3.418, 0.39, 10.13], [5.492, 2.956, 12.673], [0.028, 6.51, 5.392], [8.79, 0.282, 12.234], [10.154, 7.907, 7.546], [0.862, 8.004, 11.51], [5.563, 3.87, 5.119], [4.366, 4.037, 7.418], [10.199, 3.386, 13.106], [4.326, 9.26, 6.172], [7.028, 4.199, 5.821], [9.454, 5.048, 9.035], [9.836, 8.423, 12.052], [3.38, 8.829, 8.537], [7.637, 2.713, 6.029], [5.346, 9.111, 10.222], [7.335, 3.519, 16.163], [1.472, 2.885, 6.09], [3.27, 5.267, 11.399], [9.02, 6.264, 9.93], [5.609, 8.594, 11.711], [0.607, 7.782, 6.223], [2.012, 5.345, 12.48], [0.201, 0.11, 6.344], [8.713, 9.382, 11.344], [5.755, 4.486, 12.064], [9.223, 3.004, 11.861], [6.922, 2.176, 12.832], [4.774, 9.374, 12.836], [1.792, 2.91, 7.681], [9.182, 0.542, 6.032], [4.84, 5.517, 11.123], [8.58, 2.235, 9.212], [9.522, 5.233, 7.442], [4.52, 2.367, 11.52], [2.125, 2.587, 10.266], [10.381, 8.952, 8.778], [7.81, 1.194, 6.529], [5.103, 0.162, 6.565], [3.623, 8.076, 7.112], [10.2, 2.01, 9.217], [7.678, 1.63, 10.415], [5.194, 0.178, 8.173], [0.514, 9.245, 5.508], [6.644, 5.122, 7.116], [0.252, 3.848, 5.616], [9.777, 5.136, 5.855], [3.12, 1.631, 11.105], [10.306, 2.117, 14.041], [8.309, 4.967, 5.133], [1.978, 9.817, 17.944], [5.496, 8.471, 22.056], [5.498, 5.752, 21.872], [2.0, 7.006, 23.454], [1.999, 5.753, 21.872], [4.006, 1.664, 19.705], [9.246, 6.16, 19.794], [5.494, 1.751, 23.445], [7.232, 9.625, 20.33], [3.745, 0.458, 23.81], [0.339, 9.961, 20.131], [7.246, 9.589, 22.342], [0.247, 4.344, 22.36], [1.994, 3.226, 22.063], [2.211, 0.477, 19.708], [7.243, 2.898, 23.879], [8.993, 1.751, 23.448], [8.996, 3.229, 22.067], [5.684, 3.496, 18.131], [2.197, 5.952, 19.829], [1.871, 2.149, 18.522], [7.245, 8.153, 23.876], [1.99, 0.502, 21.859], [9.0, 5.757, 21.878], [8.993, 0.504, 21.859], [1.998, 8.473, 22.056], [2.317, 10.43, 14.884], [0.244, 2.898, 23.881], [5.495, 0.5, 21.858], [3.597, 4.456, 20.234], [3.746, 4.341, 22.352], [5.97, 9.581, 16.41], [0.589, 7.21, 19.497], [7.04, 4.904, 17.808], [3.748, 8.155, 23.875], [0.139, 8.827, 18.275], [5.616, 2.435, 16.128], [5.556, 0.312, 19.714], [7.136, 5.928, 19.759], [2.03, 4.807, 18.179], [5.497, 7.005, 23.455], [3.726, 9.736, 20.249], [9.327, 10.294, 17.916], [9.903, 2.151, 19.57], [7.243, 0.456, 23.815], [3.75, 5.71, 23.827], [9.441, 4.594, 13.913], [5.749, 9.183, 18.38], [7.057, 1.435, 19.149], [3.747, 9.589, 22.338], [4.502, 0.763, 16.974], [8.231, 5.807, 16.211], [7.247, 5.71, 23.832], [7.55, 8.598, 15.759], [8.997, 8.476, 22.064], [5.777, 6.458, 17.604], [0.277, 3.5, 18.482], [5.497, 3.225, 22.06], [0.254, 5.71, 23.835], [1.993, 1.751, 23.446], [10.38, 3.415, 16.54], [3.635, 3.307, 18.565], [5.664, 7.371, 19.347], [3.75, 7.077, 19.344], [0.248, 9.591, 22.34], [0.242, 0.456, 23.815], [8.999, 7.008, 23.46], [8.774, 0.585, 19.658], [7.246, 4.343, 22.357], [0.322, 4.744, 20.244], [3.744, 2.899, 23.876], [0.251, 8.154, 23.874], [8.973, 4.675, 18.51], [8.168, 6.053, 12.144], [10.462, 8.164, 16.38], [9.348, 0.092, 15.2], [4.946, 2.886, 14.192], [3.32, 6.277, 16.165], [2.536, 1.082, 12.492], [6.717, 0.776, 15.678], [3.104, 10.068, 16.472], [3.822, 3.485, 16.535], [2.998, 9.928, 13.216], [8.744, 7.497, 16.556], [4.257, 8.713, 15.929], [2.237, 2.63, 14.764], [9.016, 4.208, 15.655], [7.276, 8.717, 11.81], [8.805, 7.631, 18.459], [0.944, 6.417, 11.861]]}, "structure_after_r2SCAN": {"cell_angstrom": [10.5, 10.5, 29.0], "elements": "Si O O Si O O O O O O O O O O Si O O O O Si O Si O Si O O O Si O O Si O Si Si O O O O O Si O O Si Si Si Si Si O O O O O O Si Si O O O Si Si Si Si O O O O O O Si Si O O O O O Hf O O Hf Hf O O O Hf Hf O Hf O Hf O O Hf O O O O O O O O O O Hf Hf O Hf O Hf Hf Hf O O Hf O O O O O O O O Hf O O O O O O Hf O O Hf O Hf Hf O Hf O Hf Hf Hf O O O O Ba O Ba O Ba O O Ga O Ga Ga O Ba Ga O O O", "tags": "011000001100101101111111010100100110011011101011111001101100001100000110122221121212221222111222221221211121111121112211121121211222111122212122111111111111111111", "positions_angstrom": [[5.218, 5.362, 7.884], [2.016, 8.856, 12.336], [8.404, 3.795, 9.212], [4.324, 3.213, 5.995], [1.137, 1.319, 5.811], [6.629, 0.207, 6.013], [0.399, 10.289, 7.965], [4.559, 6.758, 7.325], [1.414, 3.944, 12.472], [2.794, 5.571, 13.933], [2.836, 3.386, 5.353], [2.194, 7.564, 6.541], [0.929, 8.378, 9.901], [7.838, 1.337, 8.131], [1.088, 2.966, 9.146], [0.497, 4.443, 9.442], [4.456, 1.588, 6.124], [9.106, 9.421, 9.758], [5.554, 6.953, 11.722], [8.402, 1.752, 11.902], [5.331, 5.428, 9.513], [4.37, 9.864, 9.279], [3.526, 0.339, 10.207], [5.698, 2.959, 12.584], [0.028, 6.51, 5.392], [8.991, 0.266, 12.261], [10.154, 7.907, 7.546], [0.955, 8.034, 11.499], [5.563, 3.87, 5.119], [4.366, 4.037, 7.418], [10.497, 3.384, 13.045], [4.326, 9.26, 6.172], [7.028, 4.199, 5.821], [9.499, 5.027, 9.038], [9.912, 8.382, 12.049], [3.38, 8.829, 8.537], [7.637, 2.713, 6.029], [5.423, 9.026, 10.153], [7.811, 3.58, 16.043], [1.472, 2.885, 6.09], [3.442, 5.305, 11.367], [9.088, 6.241, 9.948], [5.724, 8.592, 11.661], [0.607, 7.782, 6.223], [2.216, 5.393, 12.466], [0.201, 0.11, 6.344], [8.812, 9.383, 11.36], [5.939, 4.495, 11.998], [9.503, 2.941, 11.835], [7.147, 2.234, 12.767], [4.878, 9.374, 12.768], [1.792, 2.91, 7.681], [9.182, 0.542, 6.032], [5.005, 5.536, 11.1], [8.648, 2.208, 9.19], [9.522, 5.233, 7.442], [4.682, 2.378, 11.46], [2.226, 2.558, 10.226], [10.381, 8.952, 8.778], [7.81, 1.194, 6.529], [5.103, 0.162, 6.565], [3.623, 8.076, 7.112], [10.265, 1.987, 9.192], [7.856, 1.557, 10.436], [5.194, 0.178, 8.173], [0.514, 9.245, 5.508], [6.644, 5.122, 7.116], [0.252, 3.848, 5.616], [9.777, 5.136, 5.855], [3.252, 1.655, 11.089], [10.627, 2.17, 14.048], [8.309, 4.967, 5.133], [2.567, 9.825, 17.887], [6.112, 8.526, 21.982], [6.113, 5.807, 21.797], [2.615, 7.062, 23.379], [2.614, 5.808, 21.797], [4.602, 1.691, 19.601], [9.826, 6.19, 19.723], [6.11, 1.806, 23.37], [7.839, 9.676, 20.253], [4.36, 0.513, 23.735], [0.935, 9.988, 20.06], [7.861, 9.644, 22.268], [0.862, 4.399, 22.285], [2.609, 3.281, 21.988], [2.821, 0.502, 19.624], [7.858, 2.953, 23.805], [9.608, 1.806, 23.373], [9.611, 3.284, 21.992], [6.237, 3.489, 18.035], [2.79, 5.997, 19.754], [2.449, 2.185, 18.446], [7.86, 8.208, 23.801], [2.605, 0.558, 21.784], [9.615, 5.812, 21.803], [9.608, 0.559, 21.784], [2.613, 8.528, 21.981], [2.648, 10.458, 14.893], [0.859, 2.953, 23.806], [6.11, 0.555, 21.783], [4.19, 4.501, 20.156], [4.361, 4.396, 22.277], [6.51, 9.648, 16.303], [1.169, 7.23, 19.416], [7.59, 4.915, 17.751], [4.363, 8.21, 23.8], [0.728, 8.853, 18.201], [6.097, 2.483, 15.998], [6.174, 0.369, 19.641], [7.711, 6.0, 19.675], [2.6, 4.855, 18.109], [6.112, 7.06, 23.38], [4.346, 9.778, 20.175], [9.933, 10.328, 17.828], [10.503, 2.186, 19.503], [7.858, 0.511, 23.74], [4.365, 5.765, 23.752], [9.765, 4.625, 13.82], [6.338, 9.252, 18.277], [7.676, 1.479, 19.074], [4.362, 9.644, 22.264], [5.0, 0.823, 16.841], [8.782, 5.834, 16.201], [7.862, 5.765, 23.758], [8.085, 8.614, 15.712], [9.612, 8.531, 21.99], [6.324, 6.467, 17.525], [0.855, 3.547, 18.421], [6.112, 3.28, 21.986], [0.87, 5.765, 23.76], [2.608, 1.806, 23.372], [10.926, 3.516, 16.476], [4.205, 3.35, 18.489], [6.246, 7.429, 19.228], [4.33, 7.134, 19.275], [0.863, 9.646, 22.266], [0.857, 0.511, 23.741], [9.614, 7.063, 23.386], [9.388, 0.614, 19.573], [7.861, 4.398, 22.282], [0.922, 4.778, 20.172], [4.359, 2.954, 23.801], [0.866, 8.209, 23.799], [9.529, 4.682, 18.477], [8.324, 6.059, 12.196], [11.033, 8.162, 16.321], [9.958, -0.014, 15.061], [5.215, 2.895, 14.12], [3.828, 6.311, 16.05], [2.694, 1.167, 12.511], [7.228, 0.834, 15.553], [3.628, 10.104, 16.372], [4.348, 3.581, 16.462], [3.155, 9.99, 13.164], [9.295, 7.527, 16.52], [4.795, 8.765, 15.828], [2.579, 2.727, 14.806], [9.513, 4.22, 15.588], [7.368, 8.762, 11.809], [9.38, 7.681, 18.409], [1.134, 6.461, 11.863]]}, "run_times": ["melt and quench of 2 cells with the learned potential PET-MAD, 64 runs (162 atoms): 2,363 to 5,085 s each on 4 vCPUs (AMD EPYC, Intel Xeon).", "r²SCAN relaxation, 128 runs (162 atoms): 105 to 721 s each on 16 vCPUs (AMD EPYC, Intel Xeon).", "HSE06 single point, 4 runs (162 atoms): 420 to 1,134 s each on 16 vCPUs (AMD EPYC, Intel Xeon)."]}